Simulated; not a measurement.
{"material": "amorphous Ta₆₂La₃₈ oxide", "nominal_atomic_percent": {"La": 12.18, "O": 67.95, "Ta": 19.87}, "how_its_cells_were_made": "The learned potential PET-MAD-S 1.6 cooled 6 melts of about 100 atoms (starting temperature 4200 to 4500 K) at 93 to 98 K/ps, with its pressure corrected to DFT's, to 45% of their starting temperature, and then to 300 K in a few ps. VASP, in r²SCAN+rVV10 without spin, then relaxed each glass's atoms and volume at 0 K. Springs kept the hot anions from pairing. So fast a quench leaves more disorder than a real glass has, and the composition may really crystallise or unmix.", "cell": "Number 4 of 6. One cell's values scatter about the glass's.", "atoms_in_the_cell": {"La": 12, "O": 68, "Ta": 20}, "structure": {"method": "A learned potential's quench, last relaxed in r²SCAN+rVV10 by our DFT code.", "cubic_cell_side_angstrom": 11.349, "positions_angstrom": {"La": [[0.7, 8.76, 7.85], [0.85, 3.82, 10.71], [4.32, 9.74, 9.92], [10.29, 0.25, 5.33], [4.97, 9.29, 2.3], [6.71, 1.48, 6.1], [6.06, 5.08, 7.74], [2.91, 10.88, 5.53], [10.07, 0.32, 10.74], [8.11, 7.96, 4.48], [6.72, 4.1, 3.21], [1.38, 4.54, 3.41]], "O": [[4.01, 1.82, 1.08], [4.37, 3.53, 2.84], [9.09, 7.62, 1.98], [1.71, 3.62, 5.72], [11.13, 5.16, 1.25], [10.6, 8.96, 11.31], [2.21, 1.95, 3.12], [5.33, 10.82, 6.08], [4.11, 0.61, 9.85], [8.16, 3.14, 4.9], [1.68, 3.03, 8.45], [3.58, 11.09, 3.23], [11.03, 1.96, 6.99], [10.57, 1.28, 3.1], [5.02, 7.04, 6.45], [8.17, 0.29, 4.42], [8.24, 3.72, 7.49], [5.94, 4.27, 0.8], [7.86, 7.04, 11.18], [4.12, 5.54, 11.0], [10.6, 4.15, 8.82], [3.4, 8.71, 0.55], [7.73, 6.04, 6.35], [1.62, 8.46, 5.37], [3.4, 6.99, 2.82], [8.58, 1.69, 9.39], [7.34, 4.57, 9.91], [3.28, 5.33, 4.83], [6.52, 9.33, 0.31], [3.81, 3.96, 7.48], [11.31, 6.7, 3.62], [5.75, 0.17, 1.89], [5.59, 4.06, 5.5], [0.33, 2.34, 1.23], [0.87, 10.75, 3.85], [1.21, 8.7, 2.22], [6.2, 9.48, 8.47], [1.27, 5.89, 7.81], [8.62, 4.56, 1.76], [2.71, 0.97, 7.62], [8.52, 9.71, 9.93], [3.62, 9.28, 7.6], [7.27, 8.81, 6.42], [5.36, 7.08, 1.04], [0.52, 1.55, 9.98], [0.86, 10.85, 6.67], [6.19, 1.71, 3.64], [4.44, 8.79, 4.75], [5.74, 6.72, 9.41], [9.76, 3.21, 11.17], [4.0, 1.82, 5.07], [8.47, 11.23, 7.14], [1.79, 9.37, 9.89], [8.72, 10.59, 1.33], [10.65, 4.86, 6.1], [7.1, 9.62, 3.14], [8.77, 5.71, 4.07], [8.36, 1.84, 1.9], [9.72, 8.58, 7.59], [1.57, 7.05, 0.12], [0.99, 10.96, 0.92], [10.99, 10.88, 8.79], [2.56, 4.74, 1.33], [5.5, 2.24, 8.09], [10.17, 9.19, 4.58], [3.43, 3.19, 10.39], [10.52, 3.93, 3.36], [6.01, 6.54, 3.79]], "Ta": [[0.93, 0.76, 2.45], [6.28, 6.02, 11.01], [3.73, 3.61, 5.69], [4.42, 6.86, 4.6], [7.51, 0.15, 2.67], [0.76, 1.0, 8.13], [1.07, 8.98, 0.27], [9.89, 2.96, 1.83], [5.31, 9.06, 6.77], [8.23, 9.61, 7.96], [3.79, 2.09, 8.82], [8.85, 3.46, 9.41], [4.38, 1.42, 2.92], [0.48, 8.58, 3.94], [9.86, 5.94, 2.39], [4.13, 3.71, 0.81], [3.31, 6.76, 0.9], [8.83, 4.64, 5.82], [8.28, 8.9, 0.32], [0.69, 4.27, 7.32]]}}, "density": {"method": "The volume that VASP's r²SCAN+rVV10 gave after the learned potential's quench.", "known_error": "It was 4% from the measured density (root mean square) in 45 oxide glasses and dense films.", "g_per_cm3": 7.24}, "thermal_conductivity": {"method": "Calculated by the harmonic theory of Allen and Feldman, in r²SCAN+rVV10 without spin, by our plane-wave PAW DFT code. That relaxed the cell's atoms again at its volume, to 0.003 eV/Å, and found its force constants by perturbation theory, at 500 eV and Γ. They were interpolated to 4×4×4 wavevectors, with the long-ranged forces of the Born charges. A mode's diffusivity sums its couplings to the others by the heat flux, and we gave that sum's delta function a Gaussian's standard deviation of 1 meV, which is four spacings of the lower half of the modes. The modes have Bose–Einstein statistics, and the structure is frozen at every temperature. Anharmonicity, the long free paths of sound waves, any electrons' heat and a film's interfaces are left out.", "known_error": "It usually reads low, and it failed its check on films. For about 55 bulk oxide glasses at room temperature, it gave a median 0.8 of the measured value, and 0.65 to 1.1 for eight in ten. About a quarter of those were measured as diffusivities, which we multiplied by our own heat capacities. For 19 oxide and nitride films the median was 0.8 too, but that range was 0.5 to 1.6, and it predicted the changes between one laboratory's films no better than assuming none. In–Zn and In–Ga–Zn oxides read 0.45 to 0.75, and no oxide of Hf or Zr could be checked. Other temperatures are nearly unchecked, and the cold values can be much lower still, as Si₃N₄'s was at 100 K.", "at_300_k_w_per_m_k": 0.679, "along_x_y_and_z_at_300_k_w_per_m_k": [0.661, 0.661, 0.715], "by_temperature_w_per_m_k": {"100 K": 0.362, "150 K": 0.484, "200 K": 0.572, "250 K": 0.634, "300 K": 0.679, "400 K": 0.735, "500 K": 0.766, "600 K": 0.785}}, "dielectric_response": {"method": "Perturbation theory in r²SCAN+rVV10 by our DFT code, on a shifted 2×2×2 mesh, with the ions' part from the harmonic modes at Γ. One soft mode can dominate that part in a cell.", "known_error": "These weren't themselves checked against measurements. In 356 oxide cells both constants were a median 2% above those of a method in VASP, whose static constant erred by about 25% against measured oxides. That one was 1.6 to 1.8 times too high for five of nine films with much La or Zr, and only 0.4 to 0.6 of the four highest measured constants, those of Nb₂O₅, SrTa₂O₆, LaLuO₃ and a bismuth borate.", "electronic_dielectric_constant": 4.14, "static_dielectric_constant": 20.8, "mean_born_charges_e": {"La": 4.3, "O": -2.4, "Ta": 5.57}}, "run_times": ["r²SCAN+rVV10 relaxation, perturbation theory with a field and Allen–Feldman sums in our DFT code (100 atoms): 732 s on 16 vCPUs (AMD EPYC)."]}